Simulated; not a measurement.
{"formula": "La6InAl", "space_group": "P4/mmm", "property": "relaxed structure and formation energy", "method": {"name": "r²SCAN", "program": "dft", "known_error": "On alloys and other crystals with few anions or none in our tests, it missed measured formation enthalpies by 0.05 eV per atom and volumes by 1.5% on average. Its competing phases and elements may have used any of our builds. Put on one zero, their energies agreed within 0.13 meV per atom in nine of ten, but about one magnetic run in fifty ended in another state."}, "notes": ["A learned potential took the relaxation's first steps, and DFT finished it. No distortion of lower symmetry was looked for, except any that an order of spins or orbitals brings, so the crystal may be unstable against one.", "The hull is built from a list of measured and predicted phases of these elements, in the same method. Most of those were relaxed by a learned potential and then loosely by DFT, which in a few left the potential's cell as it was.", "The states at the Fermi level are averaged over about 0.1 eV.", "A label such as La1 counts that element's sites, in the structure's order.", "The formation energy is relative to double hcp La, tetragonal In and fcc Al.", "Our list of phases has no other structure of this formula, so none was compared."], "caution": "Some of these results are doubtful; see the notes after them.", "values": {"formation_energy_eV_per_atom": -0.303, "energy_above_hull_meV_per_atom": 23, "cohesive_energy_eV_per_atom": 4.0, "band_gap_eV": 0.0, "states_at_fermi_level_per_eV_per_atom": 1.34, "unenhanced_sommerfeld_coefficient_mJ_per_K2_per_mol_of_atoms": 3.16, "density_g_per_cm3": 6.35, "volume_Å3_per_atom": 31.88, "magnetic_order": "ferromagnetic", "kind_of_order_is_decided_in_this_method": false, "net_moment_μB_per_formula_unit": 1.1, "dimensions_of_bonding": 3, "is_polar": false, "nearest_neighbours_Å": {"La–Al": 3.52, "La–La": 3.52, "La–In": 3.56}, "neighbours": {"La1": "4 In at 3.56 Å and 8 La at 3.60 Å [cuboctahedron]", "La2": "8 La at 3.52 Å and 4 Al at 3.56 Å [cuboctahedron]", "La3": "8 La (2 at 3.52, 4 at 3.56 and 2 at 3.60 Å), 2 Al at 3.52 Å and 2 In at 3.60 Å [cuboctahedron]", "In": "12 La (4 at 3.56 and 8 at 3.60 Å) [cuboctahedron]", "Al": "12 La (8 at 3.52 and 4 at 3.56 Å) [cuboctahedron]"}, "lowest_mixture_of_other_formulas": [{"formula": "La3Al", "space_group": "P6_3/mmc", "share_of_atoms": 0.5, "formation_energy_eV_per_atom": -0.259, "structure_is_from": "the Materials Project"}, {"formula": "La3In", "space_group": "P6_3/mmc", "share_of_atoms": 0.5, "formation_energy_eV_per_atom": -0.392, "structure_is_by_analogy": true}], "energy_above_that_mixture_meV_per_atom": 23}, "structure": {"cell": {"a": 5.036, "c": 10.059}, "sites": [["La", "1a", 0, 0, 0], ["La", "1b", 0, 0, 0.5], ["La", "4i", 0, 0.5, 0.2556], ["In", "1c", 0.5, 0.5, 0], ["Al", "1d", 0.5, 0.5, 0.5]], "relaxed_in": "r²SCAN", "before_relaxation": {"source": "a calculated one from the Alexandria database", "space_group": "P4/mmm", "cell": {"a": 5.017, "c": 10.025}, "sites": [["La", "1a", 0, 0, 0], ["La", "1b", 0, 0, 0.5], ["La", "4i", 0, 0.5, 0.2561], ["In", "1c", 0.5, 0.5, 0], ["Al", "1d", 0.5, 0.5, 0.5]]}}, "notes_on_the_results": {"notes": ["The La₃In in the mixture lies 6 meV per atom below a measured form, which is in space group Pm-3m (COD 1538828).", "The relaxed crystal is itself among the listed phases, one from Alexandria.", "The magnetic order is undecided, since the lowest states are too close to rank with confidence. DFT often gives a metal weak moments that the real one lacks, so this one's may not be real."]}, "run_times": {"relaxation_and_ground_state": ["The learned potential PET-MAD, first guess at the structure, which DFT may not use (8 atoms): 14 s on 4 vCPUs (AMD EPYC).", "r²SCAN single point, 11 runs: from 8 s (8 atoms, 128 k-points, light settings) to 1.8 min (8 atoms, 128 k-points, spin-polarised, light settings) on 4 vCPUs (AMD EPYC), summing to 7.5 min.", "r²SCAN relaxation (8 atoms, 144 k-points, spin-polarised, 6 steps): 46 s on 16 vCPUs (AMD EPYC).", "r²SCAN single point with band energies (8 atoms, 384 k-points, bands at 108 k-points, spin-polarised): 26 s on 16 vCPUs (AMD EPYC).", "Together these used 50 vCPU-minutes."]}}